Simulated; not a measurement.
{"formula": "PdVTe6", "space_group": "P-1", "property": "plasma frequency and Fermi velocity", "method": {"name": "r²SCAN+rVV10", "program": "The DFT code and BoltzTraP2 26.3.1", "known_error": "In our tests on 28 metals, its plasma frequencies missed the measured ones by 13% in the median and were mostly too high, most of all in the magnets Fe and FeSn, at 1.7 and 2.6 times the measured."}, "notes": ["BoltzTraP2 interpolated the bands from 5882 irreducible k-points. The sums over the Fermi surface are at 300 K, without spin–orbit coupling. The plasma frequency is Drude's, unscreened. All electrons are taken to have one mean free path λ, which isn't calculated. Correlations that make electrons heavier are left out.", "These are the figures of the magnetic order that is given, and can change much with that order.", "The remaining notes are on the crystal's structure and ground state.", "r²SCAN+rVV10 can give a metal moments that are too large, or that the real one lacks, and can choose the wrong order."], "structure": {"cell": {"a": 6.581, "b": 6.55, "c": 6.674, "alpha": 66.4, "beta": 60.7, "gamma": 62.72}, "sites": [["Pd", "1a", 0, 0, 0], ["V", "1h", 0.5, 0.5, 0.5], ["Te", "2i", 0.0839, 0.7946, 0.4108], ["Te", "2i", 0.2124, 0.3108, 0.9267], ["Te", "2i", 0.4682, 0.7896, 0.7056]], "relaxed_in": "r²SCAN+rVV10", "starting_structure": "a calculated one from the Alexandria database"}, "values": {"plasma_frequency_eV": 1.98, "rms_fermi_velocity_1e5_m_per_s": 3.17, "resistivity_times_mean_free_path_1e-16_ohm_m2": 42.7, "lowest_plasma_frequency_eV": 1.69, "highest_plasma_frequency_eV": 2.3, "resistivity_times_mean_free_path_along_best_axis_1e-16_ohm_m2": 33.0, "resistivity_times_mean_free_path_along_worst_axis_1e-16_ohm_m2": 55.5}, "ground_state": {"method": "r²SCAN+rVV10", "program": "dft", "energy_above_hull_meV_per_atom": 120, "magnetic_order": "antiferromagnetic"}, "notes_on_the_results": {"notes": ["The plasma frequency is 2.30 eV at 14° from [110], 1.89 at 8° from [1−10] and 1.69 at 14° from the normal to the ab plane, with a root mean square of 1.98. On their own k-mesh, these sums have 0.40 states per eV and atom at the Fermi level.", "The resistivity times λ is 33.0 × 10⁻¹⁶ Ω m² at 17° from [110], 45.6 at 9° from [1−10] and 55.5 at 16° from c, with a harmonic mean of 42.7."]}, "run_times": {"this_property": ["r²SCAN+rVV10 single point with band energies, 23 runs (16 atoms, 224 k-points, spin-polarised): from 1.8 min (bands at 501 k-points) to 7.2 min (bands at 320 k-points) on 16 vCPUs, summing to 93 min.", "BoltzTraP2, band interpolation and Boltzmann transport, 4 runs (16 atoms, 14 bands): from 4 s (99 irreducible k-points) to 16 s (2,004 irreducible k-points) on 4 vCPUs (AMD EPYC), summing to 29 s.", "BoltzTraP2, band interpolation and Boltzmann transport (16 atoms, 14 bands, 5,882 irreducible k-points): 72 s on 32 vCPUs (AMD EPYC).", "Together these used 25 vCPU-hours."]}}